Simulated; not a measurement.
{"formula": "Mg8IrAg2", "space_group": "Immm", "property": "relaxed structure and formation energy", "method": {"name": "r²SCAN", "program": "our DFT code", "known_error": "On alloys and other crystals with few anions or none in our tests, it missed measured formation enthalpies by 0.05 eV per atom and volumes by 1.5% on average. Its competing phases and elements may have used any of our builds. Put on one zero, their energies agreed within 0.13 meV per atom in nine of ten, but about one magnetic run in fifty ended in another state."}, "notes": ["A learned potential took the relaxation's first steps, and DFT finished it. No distortion of lower symmetry was looked for, except any that an order of spins or orbitals brings, so the crystal may be unstable against one.", "The values with spin–orbit coupling rest on a further run, with no atom moved. All the others leave it out.", "The hull is built from a list of measured and predicted phases of these elements, in the same method. Most of those were relaxed by a learned potential and then loosely by DFT, which in a few left the potential's cell as it was.", "In our tests the cohesive energies of 22 transition metals missed by 0.4 eV per atom on average, and a compound carries its elements' errors in proportion.", "The states at the Fermi level are averaged over about 0.1 eV.", "A label such as Mg1 counts that element's sites, in the structure's order.", "The formation energy is relative to hcp Mg, fcc Ir and fcc Ag.", "Our list of phases has no other structure of this formula, so none was compared."], "values": {"formation_energy_eV_per_atom": -0.185, "energy_above_hull_meV_per_atom": 41, "cohesive_energy_eV_per_atom": 2.6, "band_gap_eV": 0.0, "states_at_fermi_level_per_eV_per_atom": 0.3, "unenhanced_sommerfeld_coefficient_mJ_per_K2_per_mol_of_atoms": 0.71, "density_g_per_cm3": 4.77, "volume_Å3_per_atom": 19.07, "magnetic_order": "none", "formation_energy_with_spin_orbit_eV_per_atom": -0.181, "band_gap_with_spin_orbit_eV": 0.0, "states_at_fermi_level_with_spin_orbit_per_eV_per_atom": 0.31, "dimensions_of_bonding": 3, "is_polar": false, "nearest_neighbours_Å": {"Mg–Ir": 2.77, "Mg–Mg": 2.81, "Mg–Ag": 2.82}, "neighbours": {"Mg1": "7 Mg (2 at 2.81, 4 at 2.94 and 1 at 3.00 Å), 2 Ag at 2.84 Å and 2 Ir at 3.17 Å", "Mg2": "8 Mg (2 at 2.81, 4 at 3.05 and 2 at 3.12 Å), 2 Ir at 2.85 Å and 2 Ag at 3.08 Å", "Mg3": "1 Ir at 2.77 Å, 3 Ag (1 at 2.82 and 2 at 2.87 Å) and 8 Mg at 2.94 to 3.38 Å", "Ir": "12 Mg (4 at 2.77, 4 at 2.85 and 4 at 3.17 Å) [cuboctahedron]", "Ag": "10 Mg at 2.82 to 3.08 Å"}, "shortest_distances_of_other_pairs_Å": {"Ir–Ag": 3.81}, "lowest_mixture_of_other_formulas": [{"formula": "Mg44Ir7", "space_group": "F-43m", "share_of_atoms": 0.605, "formation_energy_eV_per_atom": -0.228, "structure_is_from": "the Materials Project"}, {"formula": "MgAg", "space_group": "Pm-3m", "share_of_atoms": 0.364, "formation_energy_eV_per_atom": -0.211, "structure_is_from": "the Materials Project"}, {"formula": "Mg3Ir", "space_group": "P6_3cm", "share_of_atoms": 0.032, "formation_energy_eV_per_atom": -0.35, "structure_is_from": "the Materials Project"}], "energy_above_that_mixture_meV_per_atom": 41}, "structure": {"cell": {"a": 4.523, "b": 7.444, "c": 12.457}, "sites": [["Mg", "4g", 0, 0.2984, 0], ["Mg", "4i", 0, 0, 0.1387], ["Mg", "8l", 0, 0.2263, 0.3499], ["Ir", "2b", 0, 0.5, 0.5], ["Ag", "4j", 0.5, 0, 0.3062]], "relaxed_in": "r²SCAN", "before_relaxation": {"source": "a calculated one from the Alexandria database", "space_group": "Immm", "cell": {"a": 4.558, "b": 7.444, "c": 12.614}, "sites": [["Mg", "4g", 0, 0.2975, 0], ["Mg", "4i", 0, 0, 0.1401], ["Mg", "8l", 0, 0.2252, 0.3513], ["Ir", "2b", 0, 0.5, 0.5], ["Ag", "4j", 0.5, 0, 0.3061]]}}, "repeats": [{"of": "relaxation and ground state", "report": ["VASP relaxed Mg₈IrAg₂ again in r²SCAN, from our DFT code's structure but with its own starting spins, with VASP's own PAW files and energies of the elements. Our DFT code's values are in brackets.", "It has space group Immm, with a = 4.520 Å (4.523 Å), b = 7.424 Å (7.444 Å), c = 12.435 Å (12.457 Å), and no atom shifted by more than 0.006 Å within the cell.", "Formation energy: −0.189 eV per atom (−0.185).", "Volume: 18.97 Å³ per atom (19.07).", "Gap: 0.00 eV (0.00)."], "run_times": {"this_calculation": ["The learned potential PET-OMat, finite-difference Hessian to precondition DFT's relaxation, 2 runs (11 atoms): 9 s each on 4 vCPUs (AMD EPYC)."]}}], "notes_on_the_results": {"notes": ["No lower state came from starting with parallel or opposed spins."]}, "run_times": {"relaxation_and_ground_state": ["The learned potential PET-MAD, first guess at the structure, which DFT may not use (11 atoms): 12 s on 4 vCPUs (AMD EPYC).", "Our DFT code, r²SCAN single point, 6 runs (11 atoms): from 9 s (192 k-points, light settings) to 19 s (192 k-points, spin-polarised, light settings) on 4 vCPUs (AMD EPYC), summing to 77 s.", "Our DFT code, r²SCAN single point, 5 runs: from 7 s (11 atoms, 480 k-points) to 23 s (22 atoms, 120 k-points, spin-polarised, light settings) on 16 vCPUs (AMD EPYC), summing to 93 s.", "Our DFT code, r²SCAN relaxation, 2 runs (11 atoms): 8 s (192 k-points, 5 steps) and 15 s (480 k-points, 4 steps) on 16 vCPUs (AMD EPYC).", "Our DFT code, r²SCAN single point with band energies (11 atoms, 240 k-points, bands at 193 k-points): 12 s on 16 vCPUs (AMD EPYC).", "Our DFT code, r²SCAN single point with density of states (11 atoms, 135 k-points, 1,080-point k-mesh for the density of states): 11 s on 16 vCPUs (AMD EPYC).", "Our DFT code, r²SCAN+SOC single point with density of states (11 atoms, 135 k-points, 1,080-point k-mesh for the density of states): 35 s on 16 vCPUs (AMD EPYC).", "Together these used 52 vCPU-minutes."]}}